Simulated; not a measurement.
{"formula": "MgNi2O3(O2)", "space_group": "Cmcm", "property": "phonon spectrum", "method": {"name": "harmonic phonons by finite displacements in r²SCAN+U", "program": "Our DFT code for the forces and phonopy 4.13 for the interpolation, with our own scripts for the force constants and sums", "known_error": "In our tests of r²SCAN, 11 of 136 crystals with a measured structure had an imaginary mode, and in 7 crystals whose lowest mode was at 20i to 73i cm⁻¹, VASP's lay within 9 cm⁻¹ of it."}, "notes": ["The force constants are from frozen waves at 6 distinct wavevectors, on a superlattice that is at least 7 Å across.", "The electrons are smeared by 0.15 eV, which weakens any anomaly that comes from the Fermi surface.", "The zone's boundary is listed only where a wave doubles the cell.", "r²SCAN can invent an imaginary mode in a magnetic metal: in our test it gave a stable ferromagnet (hcp Co) a large one, in two programs.", "The k-points can move a metal's low modes far: in our tests a denser mesh raised one by half in one metal, and made a large imaginary one real in another.", "The spectrum is that of this magnetic state, and weak moments that the real metal lacks could hide an instability.", "The dispersion's lines are in the reciprocal axes of the conventional cell, and run from Γ up to the wave that doubles the primitive cell. A point with * is interpolated, which is least sure for the lowest branches, and can make a real mode imaginary. On a superlattice under 10 Å across, a low mode with * can be off by half or more, as one was in our test of HfVGe.", "A negative frequency is an imaginary one.", "Wavevectors q are in the reciprocal axes of the conventional cell. After ≡ comes the shortest equivalent one.", "The remaining notes are on the crystal's structure and ground state.", "The crystal's O₂ or O₃ groups have unpaired electrons, which r²SCAN+U spreads into a band. The superoxides of K, Rb and Cs are really insulators (Kováčik et al., 2012, arXiv:1206.1423), and this crystal may well be one too.", "r²SCAN+U can choose the wrong magnetic order, or give one to a crystal that really has none."], "caution": "Some of these results are doubtful; see the notes after them.", "values": {"has_imaginary_modes": true, "most_imaginary_frequency_cm-1": -313, "most_imaginary_at": "q = (1/2, 1/2, 1/2)", "highest_frequency_cm-1": 1136, "optical_frequencies_at_gamma_cm-1": [82, 83, 118, 128, 135, 147, 173, 185, 194, 200, 215, 230, 249, 251, 253, 276, 278, 279, 286, 288, 288, 301, 313, 318, 318, 386, 389, 419, 460, 460, 464, 471, 503, 520, 522, 549, 551, 552, 553, 554, 588, 676, 678, 1122, 1125], "frequencies_at_zone_boundary_cm-1": {"q = (1/2, 1/2, 1/2)": [-313, -313, -77, -77, 90, 90, 149, 149, 158, 158, 186, 186, 206, 206, 219, 219, 223, 223, 242, 242, 265, 265, 282, 282, 300, 300, 334, 334, 348, 348, 396, 396, 444, 444, 450, 450, 454, 454, 462, 462, 524, 524, 545, 545, 634, 634, 1136, 1136], "q = (1/2, 1/2, 0)": [-293, -292, -106, -94, 86, 106, 124, 134, 177, 180, 187, 189, 189, 198, 215, 217, 232, 233, 244, 245, 254, 273, 277, 286, 289, 303, 327, 332, 351, 356, 394, 397, 431, 434, 454, 454, 460, 461, 474, 475, 501, 502, 558, 558, 633, 634, 1136, 1136], "q = (0, 0, 1/2)": [32, 32, 70, 70, 91, 91, 138, 138, 145, 145, 192, 192, 218, 218, 232, 232, 256, 256, 270, 270, 273, 273, 296, 296, 305, 305, 325, 325, 388, 388, 435, 435, 460, 460, 490, 490, 521, 521, 539, 539, 552, 552, 581, 581, 677, 677, 1123, 1123], "q = (1, 0, 0) ≡ (0, 1, 0)": [44, 44, 56, 115, 120, 130, 131, 132, 141, 158, 168, 191, 206, 217, 232, 233, 251, 255, 263, 266, 272, 276, 285, 292, 305, 322, 329, 334, 393, 397, 409, 451, 455, 460, 470, 509, 520, 522, 549, 551, 552, 554, 554, 588, 676, 678, 1120, 1122], "q = (1, 0, 1/2) ≡ (0, 1, 1/2)": [79, 79, 84, 84, 110, 110, 132, 132, 138, 138, 187, 187, 219, 219, 234, 234, 247, 247, 262, 262, 271, 271, 301, 301, 304, 304, 336, 336, 395, 395, 424, 424, 460, 460, 490, 490, 521, 521, 541, 541, 552, 552, 581, 581, 677, 677, 1121, 1121]}, "dispersion_cm-1": {"(ζ, 0, 0)": {"ζ = 0": [0, 0, 0, 82, 83, 118, 128, 135, 147, 173, 185, 194, 200, 215, 230, 249, 251, 253, 276, 278, 279, 286, 288, 288, 301, 313, 318, 318, 386, 389, 419, 460, 460, 464, 471, 503, 521, 522, 549, 551, 552, 553, 554, 588, 676, 678, 1122, 1125], "ζ = 1/2*": [-293, -292, -102, -99, 108, 112, 128, 131, 143, 168, 179, 190, 210, 211, 214, 222, 227, 237, 244, 248, 249, 271, 281, 282, 287, 301, 329, 330, 352, 356, 394, 398, 431, 434, 454, 455, 460, 461, 474, 475, 501, 502, 558, 558, 633, 634, 1136, 1136], "ζ = 1": [44, 44, 56, 115, 120, 130, 131, 132, 141, 158, 168, 191, 206, 217, 232, 233, 251, 255, 263, 266, 272, 276, 285, 292, 305, 322, 329, 334, 393, 397, 409, 451, 455, 460, 470, 509, 520, 522, 549, 551, 552, 554, 554, 588, 676, 678, 1120, 1122]}, "(0, ζ, 0)": {"ζ = 0": [0, 0, 0, 82, 83, 118, 128, 135, 147, 173, 185, 194, 200, 215, 230, 249, 251, 253, 276, 278, 279, 286, 288, 288, 301, 313, 318, 318, 386, 389, 419, 460, 460, 464, 471, 503, 521, 522, 549, 551, 552, 553, 554, 588, 676, 678, 1122, 1125], "ζ = 1/2*": [28, 29, 69, 80, 108, 123, 124, 132, 140, 170, 177, 192, 203, 216, 230, 243, 251, 254, 267, 275, 277, 278, 286, 290, 303, 319, 322, 328, 390, 393, 414, 458, 458, 460, 471, 506, 520, 522, 548, 551, 553, 554, 554, 588, 676, 678, 1121, 1124], "ζ = 1": [44, 44, 56, 115, 120, 130, 131, 132, 141, 158, 168, 191, 206, 217, 232, 233, 251, 255, 263, 266, 272, 276, 285, 292, 305, 322, 329, 334, 393, 397, 409, 451, 455, 460, 470, 509, 520, 522, 549, 551, 552, 554, 554, 588, 676, 678, 1120, 1122]}, "(0, 0, ζ)": {"ζ = 0": [0, 0, 0, 82, 83, 118, 128, 135, 147, 173, 185, 194, 200, 215, 230, 249, 251, 253, 276, 278, 279, 286, 288, 288, 301, 313, 318, 318, 386, 389, 419, 460, 460, 464, 471, 503, 521, 522, 549, 551, 552, 553, 554, 588, 676, 678, 1122, 1125], "ζ = 1/4*": [15, 35, 40, 65, 100, 110, 117, 141, 147, 163, 188, 194, 207, 220, 226, 246, 252, 254, 273, 274, 276, 277, 291, 298, 300, 310, 322, 322, 387, 389, 423, 453, 460, 460, 476, 503, 521, 522, 536, 548, 551, 553, 569, 587, 676, 678, 1122, 1124], "ζ = 1/2": [32, 32, 70, 70, 91, 91, 138, 138, 145, 145, 192, 192, 218, 218, 232, 232, 256, 256, 270, 270, 273, 273, 296, 296, 305, 305, 325, 325, 388, 388, 435, 435, 460, 460, 490, 490, 521, 521, 539, 539, 552, 552, 581, 581, 677, 677, 1123, 1123]}}, "density_of_states": {"bin_width_cm-1": 100, "percent_of_modes": [5, 16, 26, 14, 14, 13, 4, 0, 0, 0, 0, 4], "percent_imaginary": 4.4}, "mean_frequency_cm-1": null, "zero_point_energy_meV_per_atom": null, "vibrational_entropy_J_per_K_mol_atoms": null, "isochoric_heat_capacity_J_per_K_mol_atoms": null}, "structure": {"cell": {"a": 3.842, "b": 10.576, "c": 10.377}, "sites": [["Mg", "4c", 0, 0.1022, 0.25], ["Ni", "8f", 0, 0.2604, 0.597], ["O", "4c", 0, 0.6402, 0.25], ["O", "8f", 0, 0.0914, 0.6857], ["O", "8f", 0, 0.208, 0.0804]], "relaxed_in": "r²SCAN+U (U = 2.4 eV on Ni)", "starting_structure": "a calculated one from the Alexandria database"}, "ground_state": {"method": "r²SCAN+U", "program": "our DFT code", "energy_above_hull_meV_per_atom": 188, "magnetic_order": "antiferromagnetic", "kind_of_order_is_decided_in_this_method": false}, "notes_on_the_results": {"notes": ["The imaginary modes weren't calculated again with more k-points, although too few can make one where the bands are steep.", "There are imaginary modes at 2 of the 6 wavevectors that were calculated. The lowest calculated mode is 313i cm⁻¹ at q = (1/2, 1/2, 1/2). It has 70% of its kinetic energy on O and 29% on Ni. O moves furthest. So the crystal, as calculated, would distort at 0 K.", "The sums over the modes don't count as values, since they need every mode to be real. With every imaginary mode, which is 4.4% of all, taken as a real one of the same size, the sums over the zone give a mean frequency of 354 cm⁻¹, a zero-point energy of 65.8 meV per atom, and at 298 K an entropy of 20.1 and a heat capacity of 19.3 J/(K·mol of atoms). The lowest gap in the spectrum runs from 588 to 633 cm⁻¹.", "It's calculated as a metal, without LO–TO splitting, so if the real crystal has a gap, the top of each band of modes may be too low.", "The forces are those of its calculated antiferromagnetic order at 0 K.", "The remaining notes are on the crystal's structure and ground state.", "Another structure of this formula, one from the Materials Project in space group P2_1/m, lies 9 meV per atom below the crystal.", "The magnetic order is undecided, since the lowest states are too close to rank with confidence."]}, "run_times": {"this_property": ["Our DFT code, r²SCAN+U single point, 66 runs (spin-polarised): from 33 s (32 atoms, 96 k-points) to 4.4 min (64 atoms, 48 k-points) on 16 vCPUs (AMD EPYC), summing to 2.0 h.", "phonopy, phonon spectrum and thermal properties from given force constants (16 atoms): 3 s on 4 vCPUs (AMD EPYC).", "phonopy, phonon density of states from given force constants (16 atoms): 3 s on 4 vCPUs (AMD EPYC).", "phonopy, phonon dispersion from given force constants (16 atoms): 3 s on 4 vCPUs (AMD EPYC).", "Together these used 33 vCPU-hours."]}}